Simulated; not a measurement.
{"material": "amorphous SiO₂/largely crystalline HfO₂ with an oxide layer of Hg, at 10.9×10¹⁴ cations/cm²", "family": "thinner and thicker dipole layers between amorphous silica and largely crystalline hafnia", "design": {"dopant": "Hg", "codopant": null, "share": 50, "cations": 12}, "added_cations_1e14_per_cm2": {"Hg": 10.88}, "method": "Learned potentials made this structure. NEP89 quenched the two films, and PET-MAD relaxed them, and then, with every mass set to 25 u, melted the middle of the stack at 5000 K, held it at 3200 K for 4.5 ps, cooled it to 1400 K in 9 ps and then to 100 K, and relaxed it. r²SCAN at 500 eV (PAW, Γ point, dipole correction) then relaxed it for up to 12 steps, towards 0.12 eV/Å. Atoms tagged 0 stayed where the potentials put them, and those tagged 2 moved as one body. The undoped stacks' and crystalline oxides' values were calculated beforehand in the DFT code, with the same PAW files. A threshold shift is the vacuum step of a blank, which is the same stack with a layer of HfO₂, less this stack's. The blank's layer has as many cations as this one. What HSE06 adds to the blank is taken from a blank with eight. No cell was tested for whether bonds still join the silica to the hafnia.", "check_against_measurements": "At this dose the method failed its check. With La, Al and Y, mean shifts from the blank were 0.37 V off, where predicting no shift gives 0.29, though the three came out in the measured order. From the stack with no layer, which wasn't the check's zero, they were 0.20 V off. The measured values were interpolated or scaled from other doses, and the other elements and quantities are unchecked at this one. No measured shift was compared for Hg.", "limits": "There is no silicon channel, gate metal or fixed charge, and the layer was put at the interface by hand. The potentials have no explicit long-range electrostatics. PET-MAD's energies favour large dipoles more than r²SCAN's do, so it probably exaggerates differences between layers. The slab's free faces can set its gap. The melt's height is fixed by an assumed volume for each oxide, which the added thickness mostly repeats.", "note": "This is one small glass. Its step scatters from glass to glass by 0.6 to 1.2 V, depending on the layer, so only the mean of many is a prediction. A state's shares are as the DFT code divides it among the atoms, and another division would give other shares.", "zero_of_the_shifts": "The blank only adds HfO₂ to HfO₂, which should shift nothing, yet its vacuum step lies 0.41 ± 0.05 V from that of the stack with no layer, for an unknown cause. So the zero of these shifts is unsure by about that much, and those from the blank were mostly more negative than the measured ones.", "r2SCAN": {"vacuum_step_hafnia_less_silica_eV": -1.284, "slab_gap_eV": 1.654, "highest_filled_state_shares": {"O": 0.9, "Si": 0.0, "Hf": 0.04, "Hg": 0.06}, "lowest_empty_state_shares": {"O": 0.52, "Si": 0.01, "Hf": 0.03, "Hg": 0.44}, "threshold_shift_V": -0.28, "largest_force_left_eV_per_angstrom": 0.094, "dopants": {"Hg": {"effective_coordination_number": 2.51, "oxygen_bond_angstrom": 2.099, "share_of_its_oxygens_on_Si": 0.5, "share_of_its_oxygens_on_Hf": 0.54}}, "Si_O_Si_bridges": 37, "oxygens_on_one_Si": 22, "O_O_bonds": 0}, "structure_from_the_learned_potentials": {"cell_angstrom": [10.5, 10.5, 31.0], "elements": "O O O O O O Si O O O O O Si Si O O Si O O Si O O Si Si O O O Si O Si Si O O O O O Si O O O Si O O Si Si Si O Si Si Si Si Si O O Si Si O O O O O Si O O Si O O O O O O O Hf O Hf Hf O Hf Hf Hf O Hf O O O O O O O Hf Hf O Hf Hf O O O O Hf O O O Hf O O O O Hf O O O O O Hf O O O Hf Hf Hf O Hf O O O Hf Hf O O O O O O O O O O Hf Hf O O O Hf O Hg O O O O Hg O Hg Hg O Hg O O O Hg O O Hg Hg Hg O Hg Hg Hg", "tags": "110111010000111101000011111101010110011010100010111110011111100110000001211121212222122121212111212211212112111221112111122221221122122221211122111111111111111111111111", "positions_angstrom": [[8.967, 3.69, 11.343], [4.577, 0.531, 13.351], [5.738, 10.232, 6.59], [3.866, 7.363, 15.334], [2.145, 6.495, 13.698], [4.563, 2.356, 10.229], [6.43, 6.566, 7.818], [8.912, 8.066, 10.95], [1.25, 0.537, 7.703], [0.655, 1.933, 5.583], [3.642, 8.702, 7.028], [6.142, 5.999, 9.34], [3.641, 7.088, 13.655], [4.923, 6.464, 10.283], [10.044, 1.322, 9.394], [4.622, 5.836, 13.473], [0.728, 7.141, 8.219], [2.15, 1.731, 9.834], [9.621, 7.134, 5.673], [8.644, 1.46, 8.558], [10.139, 5.967, 7.977], [3.02, 0.403, 5.91], [5.296, 6.707, 15.898], [5.308, 8.05, 18.806], [0.63, 8.346, 12.311], [7.869, 1.334, 11.878], [5.596, 9.608, 18.652], [0.225, 7.972, 18.458], [0.461, 9.756, 5.478], [4.404, 1.312, 14.776], [0.999, 1.764, 8.74], [4.253, 5.031, 10.691], [2.16, 6.698, 7.567], [0.82, 7.399, 9.827], [6.386, 3.586, 11.487], [4.944, 6.432, 7.104], [1.363, 0.512, 6.087], [7.689, 2.425, 9.441], [2.053, 10.451, 12.967], [7.773, 0.113, 8.332], [3.66, 1.08, 9.869], [8.379, 9.39, 6.161], [8.368, 5.284, 13.436], [7.14, 9.61, 7.218], [4.124, 10.233, 6.968], [3.674, 7.267, 7.739], [3.978, 3.352, 12.661], [10.28, 2.947, 6.568], [10.4, 7.435, 11.177], [0.872, 9.443, 13.45], [3.58, 10.071, 12.53], [7.693, 2.722, 11.043], [10.297, 5.908, 11.702], [0.056, 8.493, 7.624], [9.87, 8.713, 6.171], [4.755, 3.592, 11.286], [3.76, 8.506, 12.904], [1.356, 8.756, 14.89], [5.336, 5.1, 15.902], [10.222, 6.334, 15.454], [0.148, 4.388, 19.61], [9.252, 5.818, 6.62], [8.962, 2.128, 7.106], [5.56, 7.368, 11.442], [9.544, 4.706, 12.472], [9.746, 4.379, 5.977], [3.961, 7.389, 9.334], [6.796, 8.162, 7.882], [7.65, 5.815, 7.026], [4.055, 0.388, 8.461], [0.745, 3.134, 7.883], [3.757, 10.391, 10.961], [5.152, 6.665, 23.992], [8.658, 7.044, 21.884], [3.373, 3.085, 21.46], [4.91, 0.714, 19.876], [5.152, 2.781, 25.466], [7.014, 2.932, 21.35], [3.402, 4.077, 25.096], [5.214, 5.587, 20.324], [1.652, 2.782, 25.468], [6.904, 9.328, 25.093], [10.402, 0.298, 23.707], [6.902, 2.828, 23.511], [8.576, 2.839, 16.458], [5.155, 8.034, 25.463], [5.152, 10.474, 25.518], [1.478, 9.46, 21.534], [3.4, 2.827, 23.511], [1.64, 6.57, 15.629], [3.402, 9.328, 25.093], [8.646, 1.73, 21.953], [6.9, 4.077, 25.095], [10.268, 8.358, 21.43], [4.972, 1.637, 21.768], [0.281, 9.463, 19.104], [3.402, 0.3, 23.704], [5.197, 4.13, 21.667], [8.65, 6.664, 23.993], [10.406, 8.078, 23.507], [8.605, 9.429, 21.024], [2.538, 4.749, 15.938], [10.403, 9.325, 25.094], [8.614, 4.139, 21.326], [3.404, 5.55, 23.706], [0.03, 3.835, 13.459], [6.836, 1.511, 19.918], [1.652, 6.664, 23.991], [0.317, 7.107, 19.875], [3.269, 9.897, 19.878], [5.461, 2.559, 14.93], [8.653, 8.033, 25.464], [8.652, 10.474, 25.522], [4.097, 4.069, 14.529], [4.012, 7.417, 19.648], [1.901, 6.909, 21.805], [10.403, 2.825, 23.513], [10.257, 2.966, 21.344], [1.611, 5.51, 20.327], [3.42, 8.504, 21.38], [5.3, 9.473, 21.356], [5.154, 1.414, 23.993], [3.404, 8.077, 23.509], [1.652, 5.223, 25.518], [5.152, 5.224, 25.52], [6.969, 8.31, 21.48], [1.652, 1.414, 23.995], [8.654, 2.783, 25.468], [10.062, 10.375, 13.696], [6.683, 4.475, 19.555], [8.649, 5.223, 25.522], [6.901, 5.55, 23.706], [1.579, 4.154, 21.737], [6.906, 8.078, 23.508], [1.652, 8.032, 25.462], [6.905, 0.302, 23.705], [1.653, 10.473, 25.521], [1.555, 0.51, 20.08], [10.401, 4.078, 25.097], [1.614, 1.628, 21.854], [5.196, 6.899, 21.899], [10.351, 1.632, 19.826], [8.654, 1.415, 23.996], [10.4, 5.55, 23.708], [10.228, 1.877, 17.312], [5.339, 7.208, 17.448], [9.235, 7.445, 18.04], [6.529, 7.337, 19.702], [3.406, 4.723, 19.881], [10.291, 1.857, 13.492], [6.524, 7.46, 15.108], [6.649, 2.792, 17.331], [6.964, 6.384, 12.492], [8.42, 10.264, 16.982], [1.807, 10.17, 16.327], [1.623, 1.108, 17.773], [4.531, 0.158, 15.921], [1.42, 7.559, 17.471], [3.209, 3.077, 17.313], [4.921, 2.142, 18.216], [3.019, 2.166, 14.99], [6.495, 10.407, 16.377], [8.449, 0.138, 19.116], [8.38, 9.956, 11.367], [3.128, 1.898, 19.868], [9.307, 4.603, 15.765], [8.142, 7.653, 16.325], [8.649, 5.458, 19.385]]}, "structure_after_r2SCAN": {"cell_angstrom": [10.5, 10.5, 31.0], "elements": "O O O O O O Si O O O O O Si Si O O Si O O Si O O Si Si O O O Si O Si Si O O O O O Si O O O Si O O Si Si Si O Si Si Si Si Si O O Si Si O O O O O Si O O Si O O O O O O O Hf O Hf Hf O Hf Hf Hf O Hf O O O O O O O Hf Hf O Hf Hf O O O O Hf O O O Hf O O O O Hf O O O O O Hf O O O Hf Hf Hf O Hf O O O Hf Hf O O O O O O O O O O Hf Hf O O O Hf O Hg O O O O Hg O Hg Hg O Hg O O O Hg O O Hg Hg Hg O Hg Hg Hg", "tags": "110111010000111101000011111101010110011010100010111110011111100110000001211121212222122121212111212211212112111221112111122221221122122221211122111111111111111111111111", "positions_angstrom": [[8.96, 3.723, 11.377], [4.539, 0.64, 13.388], [5.738, 10.232, 6.59], [3.842, 7.483, 15.38], [2.136, 6.612, 13.742], [4.545, 2.394, 10.23], [6.43, 6.566, 7.818], [8.923, 8.12, 10.916], [1.25, 0.537, 7.703], [0.655, 1.933, 5.583], [3.642, 8.702, 7.028], [6.142, 5.999, 9.34], [3.634, 7.198, 13.707], [4.928, 6.479, 10.28], [10.045, 1.32, 9.392], [4.614, 5.944, 13.522], [0.728, 7.141, 8.219], [2.148, 1.724, 9.834], [9.621, 7.134, 5.673], [8.644, 1.46, 8.558], [10.139, 5.967, 7.977], [3.02, 0.403, 5.91], [5.263, 6.817, 15.953], [5.268, 8.196, 18.844], [0.615, 8.4, 12.315], [7.868, 1.363, 11.89], [5.55, 9.756, 18.684], [0.195, 8.122, 18.484], [0.461, 9.756, 5.478], [4.376, 1.428, 14.812], [0.999, 1.764, 8.74], [4.257, 5.059, 10.702], [2.16, 6.698, 7.567], [0.822, 7.408, 9.828], [6.386, 3.601, 11.486], [4.944, 6.432, 7.104], [1.363, 0.512, 6.087], [7.706, 2.437, 9.45], [2.037, 10.514, 12.948], [7.773, 0.113, 8.332], [3.665, 1.1, 9.863], [8.379, 9.39, 6.161], [8.333, 5.337, 13.452], [7.14, 9.61, 7.218], [4.124, 10.233, 6.968], [3.674, 7.267, 7.739], [3.986, 3.436, 12.684], [10.28, 2.947, 6.568], [10.399, 7.478, 11.175], [0.851, 9.517, 13.436], [3.578, 10.159, 12.555], [7.699, 2.746, 11.049], [10.274, 5.961, 11.725], [0.056, 8.493, 7.624], [9.87, 8.713, 6.171], [4.757, 3.62, 11.294], [3.795, 8.604, 12.949], [1.312, 8.88, 14.908], [5.266, 5.206, 15.971], [10.191, 6.486, 15.415], [0.094, 4.564, 19.611], [9.252, 5.818, 6.62], [8.962, 2.128, 7.106], [5.557, 7.409, 11.424], [9.517, 4.763, 12.496], [9.746, 4.379, 5.977], [3.961, 7.389, 9.334], [6.796, 8.162, 7.882], [7.65, 5.815, 7.026], [4.055, 0.388, 8.461], [0.745, 3.134, 7.883], [3.785, 10.438, 10.982], [5.094, 6.83, 24.039], [8.598, 7.204, 21.926], [3.307, 3.239, 21.496], [4.86, 0.862, 19.911], [5.093, 2.946, 25.512], [6.96, 3.075, 21.396], [3.343, 4.242, 25.142], [5.156, 5.739, 20.372], [1.594, 2.946, 25.514], [6.845, 9.493, 25.14], [10.344, 0.463, 23.754], [6.843, 2.992, 23.558], [8.525, 3.06, 16.566], [5.096, 8.198, 25.51], [5.093, 10.638, 25.564], [1.403, 9.617, 21.558], [3.341, 2.991, 23.557], [1.607, 6.683, 15.666], [3.344, 9.492, 25.14], [8.587, 1.886, 21.997], [6.841, 4.242, 25.142], [10.203, 8.499, 21.48], [4.904, 1.795, 21.797], [0.262, 9.631, 19.069], [3.344, 0.464, 23.75], [5.143, 4.285, 21.708], [8.591, 6.828, 24.04], [10.347, 8.242, 23.553], [8.558, 9.58, 21.042], [2.484, 4.859, 15.976], [10.344, 9.49, 25.141], [8.556, 4.283, 21.352], [3.345, 5.715, 23.753], [-0.002, 3.92, 13.513], [6.79, 1.65, 19.963], [1.593, 6.828, 24.038], [0.273, 7.281, 19.91], [3.222, 10.055, 19.935], [5.43, 2.681, 14.949], [8.594, 8.197, 25.511], [8.593, 10.639, 25.569], [4.073, 4.172, 14.551], [3.965, 7.577, 19.689], [1.838, 7.068, 21.853], [10.344, 2.99, 23.56], [10.195, 3.112, 21.392], [1.552, 5.671, 20.373], [3.366, 8.662, 21.425], [5.252, 9.635, 21.396], [5.095, 1.579, 24.039], [3.345, 8.241, 23.555], [1.593, 5.388, 25.565], [5.093, 5.388, 25.566], [6.918, 8.47, 21.523], [1.593, 1.578, 24.042], [8.595, 2.947, 25.515], [10.036, 10.45, 13.644], [6.623, 4.637, 19.587], [8.59, 5.388, 25.568], [6.842, 5.714, 23.752], [1.5, 4.312, 21.766], [6.847, 8.243, 23.554], [1.593, 8.196, 25.509], [6.846, 0.466, 23.752], [1.594, 10.637, 25.567], [1.502, 0.663, 20.117], [10.342, 4.242, 25.144], [1.579, 1.786, 21.892], [5.146, 7.061, 21.943], [10.303, 1.792, 19.872], [8.595, 1.579, 24.043], [10.341, 5.714, 23.754], [10.189, 2.118, 17.371], [5.304, 7.331, 17.498], [9.208, 7.606, 18.058], [6.486, 7.491, 19.748], [3.345, 4.881, 19.939], [10.28, 1.937, 13.508], [6.5, 7.544, 15.156], [6.628, 2.924, 17.413], [6.938, 6.421, 12.493], [8.431, 10.4, 16.99], [1.639, 10.34, 16.323], [1.546, 1.277, 17.771], [4.554, 0.285, 15.957], [1.381, 7.661, 17.499], [3.186, 3.247, 17.364], [4.886, 2.31, 18.258], [2.986, 2.269, 15.027], [6.509, 10.553, 16.398], [8.401, 0.267, 19.127], [8.427, 10.009, 11.358], [3.068, 2.066, 19.876], [9.248, 4.792, 15.803], [8.089, 7.791, 16.382], [8.602, 5.528, 19.349]]}, "run_times": ["melt and quench of 2 cells with the learned potential PET-MAD, 64 runs (168 atoms): 2,185 to 7,542 s each on 4 vCPUs (AMD EPYC, Intel Xeon).", "r²SCAN relaxation, 117 runs (168 atoms): 182 to 1,627 s each on 16 vCPUs (AMD EPYC, Intel Xeon).", "HSE06 single point, 3 runs (168 atoms): 560 to 1,955 s each on 16 vCPUs (AMD EPYC, Intel Xeon)."]}